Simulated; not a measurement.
{"formula": "AlCrS3", "space_group": "Cmc2_1", "property": "electronic permittivity and Born charges", "method": {"name": "HSE06 perturbation theory, with the ions held, on the structure from r²SCAN+rVV10, in its magnetic order", "program": "dft", "known_error": "In our tests of HSE06 on 15 magnetic insulators, beside four in which it gave no value or didn't finish, the electronic permittivity was typically 6% from the measured one, and no crystal's mean error was much over 10%, except in two compounds of Eu, whose values were 20 and 51% too high, but no tested crystal was made of layers or chains."}, "notes": ["The indices and the reflectance, at normal incidence, hold well below the gap and above the vibrations, and the polarisability is by Clausius and Mossotti's relation. A single permittivity is a mean over directions, and the single index and the reflectance follow from the mean electronic permittivity. The principal indices are listed lowest first, and the birefringence is their spread.", "Tensors have x along a and y in the plane of a and b, and a Born tensor is that of the atom at its site's listed position, with a row for each direction of the field. An element's sites are numbered in the structure's order.", "The structure's stability wasn't tested in HSE06.", "The remaining notes are on the crystal's structure and ground state.", "Without a U, the gap in r²SCAN+rVV10 of a compound with moments on an open d shell can be several times too narrow.", "r²SCAN+rVV10 can choose the wrong magnetic order, or give one to a crystal that really has none."], "caution": "Some of these results are doubtful; see the notes after them.", "structure": {"cell": {"a": 3.596, "b": 18.402, "c": 5.832}, "sites": [["Al", "4a", 0, 0.1182, 0], ["Cr", "4a", 0, 0.3282, 0.0683], ["S", "4a", 0, 0.1111, 0.3778], ["S", "4a", 0, 0.2253, 0.8021], ["S", "4a", 0, 0.4324, 0.3334]], "relaxed_in": "r²SCAN+rVV10", "starting_structure": "a calculated one from the Alexandria database"}, "values": {"electronic_permittivity": 6.19, "refractive_index": 2.49, "principal_refractive_indices": [2.254, 2.594, 2.602], "birefringence": 0.348, "reflectance_below_the_gap": 0.182, "electronic_polarisability_Å3_per_formula_unit": 14.6, "electronic_permittivity_tensor": [[6.73, 0, 0], [0, 5.08, 0], [0, 0, 6.77]], "born_charges_e": [{"site": "Al", "mean": 2.5, "tensor": [[2.55, 0, 0], [0, 1.51, -0.04], [0, -0.17, 3.42]]}, {"site": "Cr", "mean": 2.17, "tensor": [[2.7, 0, 0], [0, 1.41, 0.34], [0, 0.47, 2.4]]}, {"site": "S1", "mean": -1.61, "tensor": [[-1.88, 0, 0], [0, -0.65, -0.48], [0, -0.42, -2.3]]}, {"site": "S2", "mean": -1.53, "tensor": [[-1.45, 0, 0], [0, -1.32, -0.35], [0, -0.7, -1.82]]}, {"site": "S3", "mean": -1.52, "tensor": [[-1.92, 0, 0], [0, -0.95, -0.27], [0, -0.32, -1.69]]}]}, "ground_state": {"method": "r²SCAN+rVV10", "program": "dft", "energy_above_hull_meV_per_atom": 13, "magnetic_order": "ferromagnetic"}, "notes_on_the_results": {"notes": ["Those differ slightly, which adds to the error of any difference between the runs, and can by itself fail a check.", "The field's first k-mesh was too coarse, so HSE06's response is from a finer one.", "Light that passes straight through the layers has indices of 2.594 and 2.602, which differ by 0.008.", "Where the gap without exact exchange is narrow or closed, as it is here, HSE06's electronic permittivity can be far off.", "The remaining notes are on the crystal's structure and ground state.", "The crystal lies 13 meV per atom above another structure of this formula, one built by analogy with a form of GaCrSe₃, in space group Pnma."]}, "run_times": {"this_property": ["HSE06 single point (10 atoms, 20 k-points, spin-polarised): 12 s on 16 vCPUs (Intel Xeon).", "HSE06 DFPT permittivity and Born charges with their ground state (10 atoms, 20 k-points, spin-polarised): 11 min on 16 vCPUs (Intel Xeon).", "PBEsol+U single point, 2 runs (10 atoms, spin-polarised): 13 s (60 k-points) and 34 s (240 k-points) on 4 vCPUs.", "PBEsol+U single point with band energies (10 atoms, 240 k-points, bands at 135 k-points, spin-polarised): 24 s on 16 vCPUs (Intel Xeon).", "PBEsol+U single point with band energies (10 atoms, 240 k-points, bands at 22 k-points, spin-polarised): 34 s on 4 vCPUs (Intel Xeon).", "PBEsol+U DFPT permittivity and Born charges with their ground state (10 atoms, 20 k-points, spin-polarised): 34 s on 4 vCPUs (AMD EPYC).", "PBEsol+U DFPT permittivity and Born charges with their ground state (10 atoms, 120 k-points, further k-points of its own for the field's response, spin-polarised): 29 s on 16 vCPUs (Intel Xeon).", "HSE06 DFPT permittivity and Born charges with their ground state (10 atoms, 135 k-points, further k-points of its own for the field's response, spin-polarised): 3.4 min on 32 vCPUs (AMD EPYC).", "Together these used 5.2 vCPU-hours."]}}